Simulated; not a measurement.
{"formula": "MnAlPa2O8", "space_group": "C2/m", "property": "altermagnetism and spin splitting", "method": {"name": "r²SCAN", "program": "dft", "known_error": "Its classing of a given order agreed with a second analysis for all 137 antiferromagnets in our tests, so it is as sure as the calculated order and structure."}, "notes": ["In the calculated order, spins are opposed in all of the Mn–Mn pairs at 4.63 Å and in none at 6.37 Å. The real crystal's pattern can be another.", "The values leave out spin–orbit coupling.", "The remaining notes are on the crystal's structure and ground state.", "Few compounds of Pa have been made, so a missing competing phase is likelier than usual.", "r²SCAN can choose the wrong magnetic order, or give one to a crystal that really has none."], "caution": "The crystal's structure or ground state is in some doubt; see the notes after the results.", "values": {"is_altermagnet": false, "largest_spin_moment_within_a_sphere_μB": 3.2}, "structure": {"cell": {"a": 6.732, "b": 6.37, "c": 7.112, "beta": 95.51}, "sites": [["Mn", "2a", 0, 0, 0], ["Al", "2c", 0, 0, 0.5], ["Pa", "4i", 0.4935, 0, 0.2538], ["O", "4g", 0, 0.2937, 0], ["O", "4h", 0, 0.2897, 0.5], ["O", "4i", 0.1726, 0, 0.2371], ["O", "4i", 0.2003, 0, 0.7014]], "relaxed_in": "r²SCAN", "starting_structure": "a calculated one from the Alexandria database"}, "ground_state": {"method": "r²SCAN", "program": "dft", "energy_above_hull_meV_per_atom": 134, "magnetic_order": "antiferromagnetic"}, "notes_on_the_results": {"notes": ["It isn't an altermagnet, since a translation takes one spin's atoms to the other's, which makes the two spins' bands the same at every k-point. None of the orders that were searched is one.", "The remaining notes are on the crystal's structure and ground state.", "Without a U, the gap in r²SCAN of a compound with moments on an open d shell can be several times too narrow."]}}